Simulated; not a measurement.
{"formula": "TlPuBr4", "space_group": "C2/m", "property": "refractive index and optical absorption", "method": {"name": "r²SCAN+rVV10 by independent particles, moved to HSE06's gap, without excitons, local fields, phonons or spin–orbit coupling", "program": "dft", "known_error": "We have no test on magnets, and in our tests on 54 other crystals with direct gaps over 1.2 eV, it missed the refractive index measured below the gap by 3% on average."}, "notes": ["Spin–orbit coupling, which is left out, splits a partly filled f shell, and may change the gap and this spectrum markedly.", "The onsets share the error of HSE06's gap. We have no test on such magnets, and in our tests on four magnetic dioxides of actinides HSE06 missed the measured gap by 0.3 eV on average.", "Coordinates of k are in the reciprocal axes of the conventional cell.", "The remaining notes are on the crystal's structure and ground state.", "A partly filled 5f shell has several states in r²SCAN, and a calculation can end in one that is up to 0.1 eV per atom above the lowest, with another gap and another ranking of the magnetic orders.", "r²SCAN puts the filled 5f levels of plutonium too high and the empty ones too low, so the real gap may be much wider than r²SCAN's, as it was by 1.5 to 2 eV in our tests of three dioxides.", "With spin–orbit coupling a gap in r²SCAN+rVV10 is usually too narrow, so it needn't be nearer the real one than the gap without.", "r²SCAN+rVV10 can choose the wrong magnetic order, or give one to a crystal that really has none."], "caution": "The crystal's structure or ground state is in some doubt; see the notes after the results.", "structure": {"cell": {"a": 11.842, "b": 4.483, "c": 8.395, "beta": 105.65}, "sites": [["Tl", "2a", 0, 0, 0], ["Pu", "2d", 0, 0.5, 0.5], ["Br", "4i", 0.127, 0, 0.4075], ["Br", "4i", 0.3612, 0, 0.1686]], "relaxed_in": "r²SCAN+rVV10", "starting_structure": "a calculated one from the Alexandria database"}, "values": {"refractive_index_at_long_wavelengths": 1.89, "electronic_permittivity": 3.59, "refractive_index_at_589_nm": 1.94, "refractive_index_at_589_nm_by_polarisation": {"nearly perpendicular to the bc plane": 1.88, "along b": 1.95, "at 5° from c": 1.98}, "birefringence_at_long_wavelengths": 0.092, "birefringence_at_589_nm": 0.1, "abbe_number": 28, "onset_of_direct_absorption_at_1_per_μm_eV": 3.47, "onset_above_band_gap_eV": 0.56, "onset_of_direct_absorption_at_10_per_μm_eV": 5.18, "direct_absorption_at_589_nm_per_μm": 0, "efficiency_of_an_ideal_solar_cell_0.5_μm_thick_by_direct_absorption_percent": 2.5}, "ground_state": {"method": "r²SCAN+rVV10", "program": "dft", "energy_above_hull_meV_per_atom": 75, "magnetic_order": "ferromagnetic", "kind_of_order_is_decided_in_this_method": false}, "notes_on_the_results": {"notes": ["Every transition is moved up by 2.02 eV, which makes the least direct gap 2.92 eV, as in HSE06. That is also its band gap, to within 0.02 eV.", "The transition across r²SCAN+rVV10's least direct gap, at a point near k = (0, 0.48, 0), is forbidden or nearly so: its Kane energy 2|p|²/m is under 0.01 eV. The first transition at that point whose mean Kane energy is 1 eV or more lies 2.74 eV higher.", "Direct absorption that is under 1 per μm, but can still matter in a thick piece, begins at the least direct gap of 2.92 eV.", "Some polarisation reaches 1 per μm at 2.94 eV, and each has done so by 3.45 eV. But they don't all reach it at once until 4.41 eV.", "Up to 10 eV, the mean ε₂, smoothed by 0.1 eV, has peaks of 1.9 at 5.8 eV, 6.8 at 7.6 eV and 5.9 at 8.6 eV.", "Sunlight (AM1.5G) offers 2.4 mA/cm² above the band gap of 2.91 eV, of which a film 500 nm thick on a mirror, with no reflection at its front, absorbs 1.0. With only the radiative loss of a perfect absorber with that gap, a film's efficiency would be 2.5%. That is as uncertain as the absorption near the edge.", "The shift exceeds the gap that it corrects, so the strength of the absorption near the edge is uncertain. Where that absorption is strong, the index is uncertain too, even at long wavelengths. In a magnet one shift for all transitions is crude, and those within an ion's own shell, which colour many such crystals, are missing. Local fields would lower the index and the absorption most for light polarised perpendicular to its layers. In our tests on four layered semiconductors, that index less the one within the layers was 0.2 to 0.6 too high, so a large birefringence may be half the real one, and a small one many times too small or of the wrong sign. With Tl and Pu, spin–orbit coupling could lower the edge by anything from almost nothing to about 1.2 eV, and no value from this spectrum is corrected for that. If p, d or f levels of Tl and Pu form a band edge, spin–orbit coupling mixes them, which can brighten a weak or forbidden transition, though not one that parity forbids, and can shrink the spread between polarisations. r²SCAN+rVV10 misplaces the f levels of Pu, so the transitions from or to them are unreliable.", "The remaining notes are on the crystal's structure and ground state.", "The ground state's moments on plutonium are the spins alone, without the orbital moments that spin–orbit coupling brings. The real moments on plutonium, and their order, may be quite different, or they may vanish.", "The magnetic order is undecided, since the lowest states are too close to rank with confidence.", "The gap depends on the order: in r²SCAN+rVV10 and on the same k-points, another state, with opposed spins and no net moment, has a gap that is 0.18 eV wider."]}, "run_times": {"this_property": ["HSE06 single point with band energies, 2 runs (6 atoms, 36 k-points, bands at 4 k-points, spin-polarised): 3.4 to 11 min each on 16 vCPUs (Intel Xeon).", "PBEsol+U single point, 2 runs (6 atoms, 15 k-points, spin-polarised): 4 to 9 s each on 4 vCPUs.", "PBEsol+U search for the lowest filling of the orbitals (6 atoms, 15 k-points, spin-polarised, light settings): 77 s on 4 vCPUs (Intel Xeon).", "r²SCAN+rVV10 single point with independent-particle optics, 2 runs (6 atoms, 240 k-points, spin-polarised): 60 s (1 k-point for the optics, 23 empty bands) and 83 s (49 empty bands, k·p interpolation between the k-points) on 16 vCPUs.", "Together these used 4.5 vCPU-hours."]}}